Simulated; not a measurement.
{"formula": "HfZrAsP", "space_group": "P-6m2", "property": "relaxed structure and formation energy", "method": {"name": "r²SCAN", "program": "dft", "known_error": "On compounds other than oxides and halides in our tests, it missed measured formation enthalpies by 0.06 eV per atom and volumes by 1.6% on average. Its competing phases and elements may have used any of our builds. Put on one zero, their energies agreed within 0.13 meV per atom in nine of ten, but about one magnetic run in fifty ended in another state."}, "notes": ["A learned potential took the relaxation's first steps, and DFT finished it. No distortion of lower symmetry was looked for, except any that an order of spins or orbitals brings, so the crystal may be unstable against one.", "The values with spin–orbit coupling rest on a further run, with no atom moved. All the others leave it out.", "The hull is built from a list of measured and predicted phases of these elements, in the same method. Most of those were relaxed by a learned potential and then loosely by DFT, which in a few left the potential's cell as it was.", "In our tests the cohesive energies of 22 transition metals missed by 0.4 eV per atom on average, and a compound carries its elements' errors in proportion.", "The states at the Fermi level are averaged over about 0.1 eV.", "A label such as As1 counts that element's sites, in the structure's order."], "values": {"formation_energy_eV_per_atom": -1.428, "energy_above_hull_meV_per_atom": 0, "cohesive_energy_eV_per_atom": 6.0, "band_gap_eV": 0.0, "states_at_fermi_level_per_eV_per_atom": 0.25, "unenhanced_sommerfeld_coefficient_mJ_per_K2_per_mol_of_atoms": 0.59, "density_g_per_cm3": 8.17, "volume_Å3_per_atom": 19.09, "magnetic_order": "none", "formation_energy_with_spin_orbit_eV_per_atom": -1.428, "band_gap_with_spin_orbit_eV": 0.0, "states_at_fermi_level_with_spin_orbit_per_eV_per_atom": 0.25, "dimensions_of_bonding": 3, "is_polar": false, "nearest_neighbours_Å": {"Hf–P": 2.56, "Zr–P": 2.59, "Hf–As": 2.76, "Zr–As": 2.79}, "neighbours": {"Hf": "3 P at 2.56 Å, 3 As at 2.76 Å, 7 Hf (1 at 3.45 and 6 at 3.74 Å) and 3 Zr at 3.55 Å [HfP₃As₃ octahedron, angles 85 to 94°]", "Zr": "3 P at 2.59 Å, 3 As at 2.79 Å, 7 Zr (1 at 3.52 and 6 at 3.74 Å) and 3 Hf at 3.55 Å [ZrP₃As₃ octahedron, angles 84 to 92°]", "As1": "6 Zr at 2.79 Å", "As2": "6 Hf at 2.76 Å", "P": "3 Hf at 2.56 Å and 3 Zr at 2.59 Å"}, "lowest_mixture_of_other_formulas": [{"formula": "Hf2AsP", "space_group": "P6_3/mmc", "share_of_atoms": 0.5, "formation_energy_eV_per_atom": -1.352, "structure_is_by_analogy": true}, {"formula": "Zr2AsP", "space_group": "P6_3/mmc", "share_of_atoms": 0.5, "formation_energy_eV_per_atom": -1.499, "structure_is_by_analogy": true}], "energy_above_that_mixture_meV_per_atom": -2}, "structure": {"cell": {"a": 3.737, "c": 12.627}, "sites": [["Hf", "2g", 0, 0, 0.3633], ["Zr", "2h", "1/3", "2/3", 0.1396], ["As", "1a", 0, 0, 0], ["As", "1d", "1/3", "2/3", 0.5], ["P", "2i", "2/3", "1/3", 0.2537]], "relaxed_in": "r²SCAN", "before_relaxation": {"source": "a calculated one from the Open Quantum Materials Database", "space_group": "P-6m2", "cell": {"a": 3.738, "c": 12.699}, "sites": [["Hf", "2g", 0, 0, 0.3629], ["Zr", "2h", "1/3", "2/3", 0.1399], ["As", "1a", 0, 0, 0], ["As", "1d", "1/3", "2/3", 0.5], ["P", "2i", "2/3", "1/3", 0.2536]]}}, "notes_on_the_results": {"notes": ["Through its 3 As and 3 P, Hf shares a face with 1 Hf, edges with 6 Hf and 3 Zr, and corners with 6 Hf (Hf–As–Hf 134°) and 3 Zr. Through its 3 As and 3 P, Zr shares a face with 1 Zr, edges with 3 Hf and 6 Zr, and corners with 3 Hf and 6 Zr (Zr–As–Zr 134°).", "The formation energy is relative to hcp Hf, ω-Zr (lower in r²SCAN than its usual form), black As (not its usual form) and black P (measured enthalpies usually start from red P or else from white P, which lies higher).", "Another structure of this formula, one from OQMD in space group P6_3mc, lies 1 meV per atom below the crystal, which counts as a tie, and has nearly the same volume.", "No lower state came from starting with parallel spins.", "Its electrons could fill whole bands, but these overlap the next by at least 0.93 eV."]}, "run_times": {"relaxation_and_ground_state": ["The learned potential PET-MAD, first guess at the structure, which DFT may not use (8 atoms): 11 s on 4 vCPUs (AMD EPYC).", "r²SCAN single point, 5 runs (8 atoms): from 11 s (300 k-points, light settings) to 22 s (676 k-points) on 4 vCPUs (Intel Xeon), summing to 84 s.", "r²SCAN relaxation (8 atoms, 300 k-points, 5 steps): 24 s on 4 vCPUs (Intel Xeon).", "r²SCAN single point with band energies (8 atoms, 484 k-points, bands at 144 k-points): 34 s on 4 vCPUs (Intel Xeon).", "r²SCAN single point with density of states (8 atoms, 192 k-points, 1,536-point k-mesh for the density of states): 22 s on 4 vCPUs (Intel Xeon).", "r²SCAN+SOC single point with density of states (8 atoms, 192 k-points, 1,536-point k-mesh for the density of states): 18 s on 16 vCPUs (AMD EPYC).", "Together these used 16 vCPU-minutes."]}}